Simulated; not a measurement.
{"formula": "CsLi2(OH)3", "space_group": "P2_1/m", "property": "phonon spectrum", "method": {"name": "harmonic phonons by finite displacements in r²SCAN", "program": "The DFT code for the forces and phonopy 4.13 for the interpolation, with our own scripts for the force constants and sums", "known_error": "In our tests of r²SCAN on insulators without moments, the highest optical frequency at Γ, without any longitudinal shift, was typically 1.3% from the measured one (91 crystals) and the entropy at 298 K 1.2% (62), with nine in ten within about 6 and 4%, but one soft polar mode was 30% too low."}, "notes": ["The force constants are from frozen waves at 8 distinct wavevectors, on a superlattice that is at least 10 Å across.", "The LO–TO splitting is from Born charges and ε∞ found by perturbation theory with r²SCAN.", "The optical frequencies at Γ are without the shift of the longitudinal modes.", "The sums over the modes are given whether or not the crystal survives to each temperature, and leave out anharmonicity and thermal expansion.", "An instability between the calculated wavevectors could be missed, as could a weak one to a uniform strain.", "The Debye temperature is that of a Debye spectrum with the same mean frequency, and can lie far from the usual one, which rests on the sound waves.", "The dispersion's lines are in the reciprocal axes of the conventional cell, and run from Γ up to the wave that doubles the primitive cell. A point with * is interpolated, which is least sure for the lowest branches, and can make a real mode imaginary. At ζ = 0 the longitudinal modes have their shift for that direction.", "Wavevectors q are in the reciprocal axes of the conventional cell.", "The remaining notes are on the crystal's structure and ground state.", "The gap in r²SCAN is typically 20 to 30% too narrow, by our tests."], "caution": "The crystal's structure or ground state is in some doubt; see the notes after the results.", "values": {"has_imaginary_modes": false, "highest_frequency_cm-1": 3823, "optical_frequencies_at_gamma_cm-1": [55, 61, 62, 99, 104, 112, 124, 151, 156, 186, 196, 197, 226, 238, 251, 263, 264, 301, 304, 305, 318, 319, 322, 366, 377, 423, 443, 448, 456, 477, 506, 520, 533, 534, 587, 594, 595, 672, 673, 676, 677, 807, 824, 832, 840, 3677, 3681, 3798, 3800, 3820, 3822], "highest_longitudinal_frequency_at_gamma_cm-1": 3823, "frequencies_at_zone_boundary_cm-1": {"q = (1/2, 0, 0)": [42, 44, 48, 61, 62, 74, 81, 100, 113, 141, 151, 160, 172, 204, 211, 228, 234, 254, 257, 269, 286, 303, 305, 318, 320, 330, 375, 379, 444, 446, 450, 454, 474, 506, 528, 546, 572, 592, 605, 619, 670, 674, 675, 684, 808, 820, 831, 841, 3678, 3683, 3798, 3800, 3820, 3822], "q = (1/2, 0, 1/2)": [44, 53, 57, 60, 67, 76, 86, 106, 109, 118, 149, 173, 186, 210, 218, 226, 230, 248, 266, 267, 294, 303, 310, 321, 325, 328, 378, 388, 427, 442, 452, 457, 500, 520, 524, 544, 565, 565, 580, 599, 662, 668, 695, 701, 805, 816, 820, 832, 3676, 3681, 3799, 3799, 3819, 3822], "q = (0, 0, 1/2)": [48, 48, 51, 53, 64, 69, 103, 104, 121, 128, 148, 153, 187, 211, 223, 229, 232, 255, 260, 270, 282, 295, 310, 322, 325, 333, 378, 389, 441, 449, 456, 464, 499, 500, 527, 550, 560, 574, 580, 614, 668, 670, 672, 695, 805, 811, 832, 838, 3677, 3684, 3798, 3800, 3819, 3822], "q = (0, 1/2, 0)": [50, 50, 54, 54, 81, 81, 128, 128, 138, 138, 155, 155, 172, 172, 211, 211, 215, 215, 259, 259, 303, 303, 320, 320, 350, 350, 383, 383, 419, 419, 488, 488, 496, 496, 522, 522, 556, 556, 594, 594, 670, 670, 701, 701, 808, 808, 864, 864, 3679, 3679, 3799, 3799, 3821, 3821], "q = (1/2, 1/2, 0)": [50, 50, 57, 57, 76, 76, 121, 121, 141, 141, 154, 154, 159, 159, 212, 212, 225, 225, 258, 258, 302, 302, 325, 325, 353, 353, 388, 388, 420, 420, 482, 482, 502, 502, 533, 533, 537, 537, 595, 595, 664, 664, 704, 704, 809, 809, 853, 853, 3679, 3679, 3799, 3799, 3821, 3821], "q = (1/2, 1/2, 1/2)": [53, 53, 60, 60, 73, 73, 124, 124, 140, 140, 154, 154, 177, 177, 212, 212, 218, 218, 271, 271, 302, 302, 322, 322, 366, 366, 385, 385, 415, 415, 491, 491, 509, 509, 522, 522, 530, 530, 578, 578, 662, 662, 712, 712, 806, 806, 842, 842, 3679, 3679, 3799, 3799, 3820, 3820], "q = (0, 1/2, 1/2)": [56, 56, 58, 58, 79, 79, 129, 129, 148, 148, 157, 157, 166, 166, 209, 209, 223, 223, 258, 258, 307, 307, 318, 318, 366, 366, 392, 392, 416, 416, 491, 491, 508, 508, 520, 520, 530, 530, 584, 584, 665, 665, 709, 709, 804, 804, 851, 851, 3679, 3679, 3799, 3799, 3820, 3820]}, "dispersion_cm-1": {"(ζ, 0, 0)": {"ζ = 0": [0, 0, 0, 55, 61, 62, 100, 112, 123, 124, 151, 186, 192, 196, 197, 226, 238, 251, 263, 264, 301, 304, 306, 318, 319, 325, 366, 377, 443, 443, 448, 455, 489, 506, 520, 534, 586, 594, 595, 628, 672, 676, 676, 677, 807, 824, 832, 842, 3677, 3685, 3798, 3800, 3820, 3822], "ζ = 1/4*": [22, 32, 47, 55, 61, 63, 94, 107, 112, 130, 151, 175, 179, 201, 210, 225, 236, 252, 261, 265, 297, 303, 305, 318, 319, 327, 370, 378, 443, 445, 449, 455, 481, 506, 525, 538, 580, 593, 600, 623, 672, 673, 676, 682, 808, 822, 831, 841, 3677, 3684, 3798, 3800, 3820, 3822], "ζ = 1/2": [42, 44, 48, 61, 62, 74, 81, 100, 113, 141, 151, 160, 172, 204, 211, 228, 234, 254, 257, 269, 286, 303, 305, 318, 320, 330, 375, 379, 444, 446, 450, 454, 474, 506, 528, 546, 572, 592, 605, 619, 670, 674, 675, 684, 808, 820, 831, 841, 3678, 3683, 3798, 3800, 3820, 3822]}, "(0, ζ, 0)": {"ζ = 0": [0, 0, 0, 55, 61, 62, 99, 104, 124, 138, 151, 156, 186, 196, 197, 226, 241, 251, 263, 264, 301, 304, 305, 319, 322, 329, 366, 379, 423, 443, 455, 477, 502, 520, 533, 534, 540, 587, 594, 595, 672, 673, 677, 705, 824, 832, 840, 853, 3677, 3681, 3798, 3800, 3820, 3822], "ζ = 1/4*": [33, 36, 55, 59, 64, 71, 105, 110, 127, 157, 160, 161, 177, 183, 193, 197, 230, 253, 258, 267, 291, 306, 307, 327, 335, 348, 361, 391, 412, 443, 464, 480, 509, 511, 517, 528, 548, 576, 594, 594, 671, 671, 688, 705, 813, 819, 852, 862, 3678, 3680, 3799, 3799, 3820, 3821], "ζ = 1/2": [50, 50, 54, 54, 81, 81, 128, 128, 138, 138, 155, 155, 172, 172, 211, 211, 215, 215, 259, 259, 303, 303, 320, 320, 350, 350, 383, 383, 419, 419, 488, 488, 496, 496, 522, 522, 556, 556, 594, 594, 670, 670, 701, 701, 808, 808, 864, 864, 3679, 3679, 3799, 3799, 3821, 3821]}, "(0, 0, ζ)": {"ζ = 0": [0, 0, 0, 55, 61, 62, 104, 112, 124, 125, 151, 160, 186, 196, 206, 226, 238, 251, 263, 264, 301, 304, 306, 318, 319, 322, 366, 377, 443, 448, 455, 473, 506, 520, 526, 534, 546, 594, 595, 598, 672, 676, 677, 687, 807, 824, 832, 848, 3677, 3684, 3798, 3800, 3820, 3822], "ζ = 1/4*": [29, 30, 46, 56, 60, 64, 105, 108, 121, 128, 151, 152, 189, 202, 216, 226, 235, 253, 262, 266, 295, 298, 308, 320, 321, 328, 377, 378, 442, 448, 456, 469, 503, 507, 528, 540, 555, 583, 587, 607, 669, 671, 680, 689, 806, 818, 832, 843, 3677, 3684, 3798, 3800, 3819, 3822], "ζ = 1/2": [48, 48, 51, 53, 64, 69, 103, 104, 121, 128, 148, 153, 187, 211, 223, 229, 232, 255, 260, 270, 282, 295, 310, 322, 325, 333, 378, 389, 441, 449, 456, 464, 499, 500, 527, 550, 560, 574, 580, 614, 668, 670, 672, 695, 805, 811, 832, 838, 3677, 3684, 3798, 3800, 3819, 3822]}}, "density_of_states": {"bin_width_cm-1": 200, "percent_of_modes": [26, 25, 22, 8, 7, 0, 0, 0, 0, 0, 0, 0, 0, 0, 0, 0, 0, 0, 7, 4]}, "mean_frequency_cm-1": 748, "mean_frequency_by_element_cm-1": {"Cs": 66, "Li": 424, "O": 313, "H": 1628}, "debye_temperature_of_the_mean_frequency_K": 1436, "widest_gap_cm-1": 2811, "branch_groups": [{"branches": 40, "range_cm-1": [0, 630], "kinetic_energy_percent": {"O": 44, "Li": 29, "Cs": 15, "H": 12}}, {"branches": 4, "range_cm-1": [654, 714], "kinetic_energy_percent": {"H": 91}}, {"branches": 4, "range_cm-1": [802, 865], "kinetic_energy_percent": {"H": 97}}, {"branches": 2, "range_cm-1": [3676, 3687], "kinetic_energy_percent": {"H": 94}}, {"branches": 2, "range_cm-1": [3798, 3800], "kinetic_energy_percent": {"H": 94}}, {"branches": 2, "range_cm-1": [3819, 3823], "kinetic_energy_percent": {"H": 94}}], "zero_point_energy_meV_per_atom": 139.2, "vibrational_free_energy_meV_per_atom": {"50 K": 139, "100 K": 137, "200 K": 127, "298 K": 111, "600 K": 30, "1000 K": -125}, "vibrational_entropy_J_per_K_mol_atoms": {"50 K": 2.1, "100 K": 5.8, "200 K": 12.8, "298 K": 18.7, "600 K": 31.8, "1000 K": 42.6}, "isochoric_heat_capacity_J_per_K_mol_atoms": {"50 K": 3.5, "100 K": 7.3, "200 K": 13.1, "298 K": 16.5, "600 K": 20.4, "1000 K": 21.8}, "isochoric_specific_heat_at_298_K_J_per_g_K": 0.752, "mean_on_site_force_constant_N_per_m": {"Cs": 47, "Li": 81, "O": 334, "H": 282}, "rms_displacement_along_one_axis_at_298_K_Å": {"Cs": 0.135, "Li": 0.131, "O": 0.135, "H": 0.187}, "rms_displacement_along_one_axis_at_0_K_Å": {"Cs": 0.047, "Li": 0.084, "O": 0.073, "H": 0.148}, "rms_displacement_by_axis_at_298_K_Å": {"Cs": {"a": 0.14, "b": 0.123, "c": 0.141}, "Li": {"a": 0.141, "b": 0.117, "c": 0.138}, "O": {"a": 0.148, "b": 0.12, "c": 0.141}, "H": {"a": 0.181, "b": 0.199, "c": 0.175}}}, "structure": {"cell": {"a": 6.321, "b": 5.291, "c": 6.354, "beta": 106.16}, "sites": [["Cs", "2e", 0.1563, 0.25, 0.2747], ["Li", "4f", 0.3497, 0.0035, 0.8156], ["O", "2e", 0.1182, 0.25, 0.7881], ["O", "2e", 0.5977, 0.25, 0.9295], ["O", "2e", 0.6838, 0.25, 0.4093], ["H", "2e", -0.0066, 0.25, 0.6592], ["H", "2e", 0.6219, 0.25, 0.5312], ["H", "2e", 0.7307, 0.25, 0.8842]], "relaxed_in": "r²SCAN", "starting_structure": "a calculated one from the Materials Project"}, "ground_state": {"method": "r²SCAN", "program": "dft", "energy_above_hull_meV_per_atom": 0, "magnetic_order": "none"}, "notes_on_the_results": {"notes": ["The zone's boundary is listed only where a wave doubles the cell. The softest mode there has 90% of its kinetic energy on Cs, and moves the atoms mostly along c. Cs moves furthest.", "The remaining notes are on the crystal's structure and ground state.", "Learned potentials relaxed some other structures of this formula and put them higher, and DFT didn't calculate them, so one may still be lower."]}, "run_times": {"this_property": ["r²SCAN single point, 35 runs (18 atoms, 64 k-points): 11 to 17 s each on 4 vCPUs (AMD EPYC), summing to 8.3 min.", "r²SCAN single point, 107 runs (36 atoms, 32 k-points): 6 to 14 s each on 16 vCPUs (AMD EPYC), summing to 17 min.", "r²SCAN DFPT permittivity and Born charges with their ground state (18 atoms, 54 k-points, further k-points of its own for the field's response): 12 s on 16 vCPUs (AMD EPYC).", "phonopy, phonon spectrum and thermal properties from given force constants (18 atoms): 5 s on 4 vCPUs (AMD EPYC).", "phonopy, phonon density of states from given force constants (18 atoms): 3 s on 4 vCPUs (AMD EPYC).", "phonopy, phonon dispersion from given force constants (18 atoms): 2 s on 4 vCPUs (AMD EPYC).", "Together these used 5.2 vCPU-hours."]}}